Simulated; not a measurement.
{"formula": "Ba3SrRu2O9", "space_group": "P-3m1", "property": "lattice thermal conductivity", "of": {"temperature_K": 600}, "method": {"name": "the phonons' Boltzmann equation with three-phonon, four-phonon and isotope scattering but none by spins, and wave-like tunnelling between branches, on forces from r²SCAN", "program": "The DFT code, phono3py 4.13 and FourPhonon 1.3, with our own scripts for the force constants", "known_error": "In our tests near 300 K, some in PBEsol, crystals that were too anharmonic for this method or had imaginary modes came out at 0.3 to 4 times the measured value."}, "notes": ["The crystal is taken as perfectly ordered, and any mixing of its elements on one kind of site, as in a solid solution, would usually lower the conductivity, and greatly if their masses differ widely.", "The forces are those of the antiferromagnetic state that was calculated, at 0 K. Heat that the spins carry is left out, and so is their scattering of phonons. That scattering would lower the lattice's part, above all where the spins are disordered. In our test at 300 K, MnF₂, MnO and MnTe, and NiO and Fe₂O₃ with a U, came out at 0.7 to 1.4 times their measured conductivities, but Cr₂O₃ at 3.4 times.", "An element's sites are numbered in the order in which the structure lists them.", "Wavevectors q are in the reciprocal axes of the conventional cell.", "The remaining notes are on the crystal's structure and ground state.", "r²SCAN can choose the wrong magnetic order, or give one to a crystal that really has none."], "caution": "Some of these results are doubtful; see the notes after them.", "values": {"conductivity_W_per_m_K": null}, "structure": {"cell": {"a": 5.868, "c": 7.411}, "sites": [["Ba", "1a", 0, 0, 0], ["Ba", "2d", "1/3", "2/3", 0.3112], ["Sr", "1b", 0, 0, 0.5], ["Ru", "2d", "1/3", "2/3", 0.8428], ["O", "3e", 0.5, 0, 0], ["O", "6i", 0.1813, 0.8187, 0.6985]], "relaxed_in": "r²SCAN", "starting_structure": "a calculated one from the Alexandria database"}, "ground_state": {"method": "r²SCAN", "program": "dft", "energy_above_hull_meV_per_atom": 0, "magnetic_order": "antiferromagnetic"}, "notes_on_the_results": {"notes": ["The conductivity isn't settled, since at 600 K the calculated widths of its phonons are on average 8.5% of their frequencies, and we trust this perturbation theory only up to 8%. Without four-phonon scattering, whose calculated rates are unsure once they are so high, the mean width would be 5.4%. The fitted force constants give no imaginary phonon.", "The solution itself came to 1.28 W/(m K), as a mean over directions. That and the figures below may be far off, and count as no values. In our tests, crystals that were too anharmonic mostly came out at 0.4 to 0.9 times their measured conductivities, but CuI at 4 times. The force constants were fitted to the forces in 84 randomly displaced supercells, with Born charges found by perturbation theory with PBEsol+U, on the crystal as relaxed in that, with a U of 3.5 eV on Ru.", "By direction, the solution came to 1.38 W/(m K) in the plane of a and b, and 1.09 along c.", "The heat capacity is 2.66 MJ/(m³ K). In displacements as large as classical thermal motion's, the cubic forces are 22% of the harmonic ones. The strongest bonds set that figure, which says little of a loosely held atom. Over all the modes, most of which carry little heat, the phonons' widths are on average 8.5% of their frequencies, and would be 5.4% without four-phonon scattering. Four-phonon collisions make 24% of the scattering of those that carry the heat.", "Half of the heat is carried by phonons below 58 cm⁻¹, and nine tenths below 313, in a spectrum that reaches 786 and whose widest gap runs from 418 to 478. Half is carried by free paths of over 2.7 nm, in modes that hold 1.2% of the heat capacity. Half is carried by phonons that are faster than 2.4 km/s, and half by those that live longer than 1.5 ps. These medians follow whichever modes still carry the heat, so more scattering can raise them.", "By frequency, in steps of 50 cm⁻¹ from zero, the shares of the heat are 43, 20, 11, 8, 5, 3, 3, 3 and 1%, with 4% above 450. By branch, counted from the lowest at each wavevector, the first 6 carry 20, 18, 19, 1, 1 and 1%, and the other 39 together 40%.", "These are the 8 modes with the largest shares of the heat on this mesh of 567 wavevectors, each with its number of equivalent wavevectors, its frequency, speed and lifetime, and their joint share: branch 3 at q = (1/9, 0, 0), ×6, 41 cm⁻¹, 5.4 km/s, 6.1 ps, 8.7%; branch 2 at q = (1/9, 0, 0), ×6, 25 cm⁻¹, 3.3 km/s, 9.0 ps, 4.9%; branch 1 at q = (1/9, 0, 0), ×6, 23 cm⁻¹, 3.2 km/s, 6.6 ps, 3.3%; branch 3 at q = (0, 1/9, 1/7), ×6, 53 cm⁻¹, 4.5 km/s, 3.5 ps, 2.9%; branch 3 at q = (1/9, 0, 1/7), ×6, 50 cm⁻¹, 4.5 km/s, 3.2 ps, 2.6%; branch 3 at q = (0, 0, 1/7), ×2, 27 cm⁻¹, 3.9 km/s, 8.8 ps, 2.1%; branch 2 at q = (1/9, 0, 1/7), ×6, 34 cm⁻¹, 3.1 km/s, 4.5 ps, 1.8%; branch 1 at q = (1/9, 1/9, 1/7), ×12, 38 cm⁻¹, 2.7 km/s, 3.4 ps, 1.7%. The modes nearest Γ also stand for the longer waves that the mesh misses, so their shares, and those of the lowest frequencies, depend on the mesh. The four-phonon rates are sampled at random, so the lifetime and share of a mode that is scattered mostly that way can be far off.", "It would be 22% higher without four-phonon scattering, the same with one isotope of each element, and 1% lower by relaxation times, which treat every collision as resisting the flow. Tunnelling between modes gives 41% of it, or 0.53 W/(m K), which is left out of the shares of the heat above. Our own correction for the longest sound waves, which phono3py's mesh samples poorly, gives 8% of the conductivity. In grains of 100 nm, whose walls scatter every phonon, it is 1.21 W/(m K), or 95% as much. That includes 0.53 W/(m K) of tunnelling, which was calculated again with the walls' scattering added to the modes' widths. Of the heat in those grains, tunnelling aside, half is carried below 67 cm⁻¹ and nine tenths below 332, and the lowest three branches carry 53%. With tunnelling, the conductivity within such a grain is 1.30 W/(m K) along a, 1.30 along b and 1.04 along c. Tunnelling isn't calculated again for the mean values without four-phonon scattering and with one isotope of each element, but is held at 0.53 W/(m K).", "By the fitted force constants, the lowest optical mode at Γ is 80 cm⁻¹, moving the atoms mostly perpendicular to c, with 100% of its kinetic energy on O (67% on O2 and 33% on O1); and the lowest mode of the waves that double the cell, at A, is 42 cm⁻¹, with 66% of its kinetic energy on O (56% on O2 and 10% on O1) and 25% on Ba (16% on Ba1). A mode can be low because its atoms are heavy, so these shares needn't show which atom is held most loosely.", "At 600 K its phonons are strongly damped. Heat then also shifts their frequencies, which is left out, and can change the value by a third or more.", "A separate calculation of its harmonic spectrum, by frozen waves, found no imaginary mode at its own wavevectors.", "The remaining notes are on the crystal's structure and ground state.", "Without a U, the gap in r²SCAN of a compound with moments on an open d shell can be several times too narrow.", "The ground state leaves out spin–orbit coupling, which is strong on Ru, and can change or remove the moments, and with them the order and any gap."]}, "run_times": {"this_property": ["Drawing of randomly displaced supercells: 1 s on 4 vCPUs (AMD EPYC).", "r²SCAN single point, 88 runs (spin-polarised): from 9 s (60 atoms, 6 k-points) to 70 s (75 atoms, 9 k-points) on 16 vCPUs, summing to 46 min.", "PBEsol+U single point, 2 runs (15 atoms, spin-polarised): 13 s (48 k-points) and 30 s (240 k-points) on 4 vCPUs (Intel Xeon).", "PBEsol+U relaxation (15 atoms, 48 k-points, spin-polarised, 5 steps): 22 s on 4 vCPUs (Intel Xeon).", "PBEsol+U single point with band energies (15 atoms, 240 k-points, bands at 39 k-points, spin-polarised): 10 s on 16 vCPUs (AMD EPYC).", "PBEsol+U single point with band energies (15 atoms, 240 k-points, bands at 13 k-points, spin-polarised): 40 s on 4 vCPUs (Intel Xeon).", "PBEsol+U DFPT permittivity and Born charges with their ground state (15 atoms, 135 k-points, further k-points of its own for the field's response, spin-polarised): 49 s on 16 vCPUs (Intel Xeon).", "phono3py and FourPhonon, phonon Boltzmann transport with three-phonon scattering and randomly sampled four-phonon processes, after a fit of force constants to given forces (15 atoms, 567 three-phonon q-points): 4.0 min on 16 vCPUs (Intel Xeon).", "Together these used 14 vCPU-hours."]}}